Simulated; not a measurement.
{"subject": "A step of wet etching: the Si–B bond of SiH₂(OH)–BH₃⁻, attacked in water by OH⁻ with N(CH₃)₄⁺, with 3 further water molecules", "context": "The cluster is a free molecule that stands for one site of boron-doped silicon, with no lattice to hold it. The etchant is met in concentrated TMAH. Clusters and etchants are crossed systematically, so this needn't be a workable etch, and one step's rate isn't a film's etch rate.", "cluster_smiles": "O[SiH2:1][BH3-:2]", "etchant_smiles": "[OH-:3].C[N+](C)(C)C", "numbered_atoms": "1 is the centre, 2 leaves it, and 3 or an atom like it attacks. Protons on N, O, S and halogens are free to move, so the names are of the starting forms.", "total_charge": -1, "method": {"search": "A learned potential (OrbMol-v2), with a correction for the solvent that we fitted to DFT, searched at random for the complexes, intermediates and saddles, with protons passing directly or by way of the other molecules. It kept only paths on which the named etchant breaks the named bond, though a water may bind the centre too, and which leave the cluster's other bonds whole. So an attack by another of the molecules, on another bond or on a capping group may be faster. Most of that search ran on a quicker network that we taught to copy the potential, which then refined the lowest. All structures are closed shells, so no path by way of radicals, or of the solid's own electrons and holes, was searched.", "structures_and_vibrations": "B3LYP-D4 in PySCF, in a C-PCM continuum of water with SMD's radii (but at least 2 Å for metals), then converged the lowest candidates, followed each saddle downhill to both its ends by relaxations in short steps, and gave the vibrations, by differences of its forces. Its basis is def2-SVP on H to F, and def2-TZVP on heavier atoms without the main groups' f functions, with diffuse functions on N, chalcogens and halogens. Every structure, vibration and energy here is from DFT or beyond. ", "energies": "Final energies are single points by PySCF, in the def2-TZVPD basis with density fitting, in SMD's continuum of water at 25 °C, with SMD18's radii for Br and I and at least 2 Å for each metal. Elements past Kr have def2's scalar-relativistic core potentials, and there is no other relativity, no spin–orbit coupling and no counterpoise correction. The second continuum is C-PCM, with 1.2 times the van der Waals radii (1.32 Å for H, and at least 2.4 Å for metals) and no surface tensions. The values in a vacuum are on the same structures. There most ions with two or more negative charges don't bind their last electrons, which only the basis holds in. CCSD(T) is a composite estimate of its basis limit in a vacuum, with ωB97M-V's solvation energy added: Hartree–Fock in quadruple zeta, MP2's correlation extrapolated from triple and quadruple zeta (both by PySCF), and Psi4's DLPNO-CCSD(T) less its local MP2 in triple zeta, with its normal cut-offs, but for a tight one on pairs and looser ones on triples. The bases are jun-cc-pV(n+d)Z for H, B to F and Al to Cl, cc-pwCVnZ for the d block, and aug-cc-pwCVnZ less its highest diffuse shell for the heavier p block, with core potentials from Cu on. The d block's outer cores and the heavier p block's d shells are correlated, and other cores are frozen. On 14 small reactions of ours, the local approximation was 0.014 eV (0.6% of their mean size) from canonical CCSD(T) on average, and at most 0.04 eV (3%), and bound every complex a little too weakly.", "charges_and_bond_orders": "Charges, Wiberg's bond orders (both in intrinsic atomic orbitals) and frontier levels are ωB97M-V's in SMD. Atoms are numbered by their lines in that point's own structure, and angles are in degrees.", "free_energies": "A free energy adds to each method's energy the zero-point and thermal terms of a rigid rotor and harmonic oscillator, with Grimme's free-rotor entropy for soft modes, at 1 mol/L. Each state is the lowest arrangement that was found for it, with no symmetry number or entropy of conformers, so values are for one bond. Changes of conformer and of hydrogen bonds, the moves of protons away from an intermediate's centre or within the reactants' and products' complexes, and a metal's uptake of water are all taken to be fast.", "barriers_and_rates": "The barrier is the largest rise in free energy along the path, from the separate reactants, their complex, or any intermediate that is reached before that rise's top. B3LYP-D4, with estimated thermal terms, judges which minima off the path are so reached. But where such a minimum seemed deep enough to raise the barrier, and its way in lay within about 30 kJ/mol of that top, ωB97M-V at 25 °C settles it for all methods. Every method's barrier is along the path that is lowest by ωB97M-V, which needn't be its own lowest. Rates are Eyring's, with no tunnelling or recrossing. The continuum is that of pure water at 25 °C at every temperature, which is a rough stand-in for a hot or concentrated bath, and its own entropy is counted in the energy. Bringing molecules together costs a gas's entropy here, so a barrier from the separate reactants probably grows too fast with temperature, by roughly 15 kJ/mol in 100 K, and these rates give no reliable activation energy."}, "known_errors": "These calculations missed their check against measurements, in every method. On 31 measured rates of molecules in water, ωB97M-V's barriers are 13 kJ/mol (17%) off on average, which is over a hundredfold in rate. It orders 49 of 53 clearly different pairs of molecules' rates rightly, but its differences are about as far off as the measured ones are large. Against 19 etch rates of Si, Ge and their compounds, each taken as one site's barrier, it's 27 kJ/mol (30%) off, and orders only 16 of 21 clear pairs rightly, so it doesn't predict selectivities. Its 22 activation energies are 30 kJ/mol (51%) too low on average. No molecule tested an oxidation, fluoride's attack on Si, or any bond of Si or Ge but Si–O, and nothing tested HfO₂, ZrO₂, a low-k film or any III–V compound but AlN. Water's own path also runs in such a bath, so a barrier above water's doesn't mean that this etchant slows the step. In our own tests, three new searches in place of the one, with an earlier and less thorough way of following them up, moved 102 barriers by 4 kJ/mol (6%) on average, 13 of them by over 10, and by at most 26. Converging and vibrating the structures again in a triple-zeta basis on every atom moved 21 smaller cases' barriers by 1.2 kJ/mol (1.4%) on average, and by at most 4. The forces leave out the grid's response. Adding it, on a finer grid, moved 34 structures' free energies by 0.3 kJ/mol on average (0.4% of a typical barrier), and by at most 3.", "separate_reactants": {"about": "The zero of every level is the cluster alone at 1 mol/L, and the etchant together with its waters at 1 mol/L, each in the continuum. That leaves out the coming together of C₄H₁₂N⁺ and OH⁻ from a dilute bath, whose free energy is +6 kJ/mol by ωB97M-V at 1 mol/L, from three waters round each.", "cluster": {"centre": "Si2", "centre's_charge": 0.96, "centre's_neighbours": [{"atoms": "Si2–B1", "group": "BH₃, which leaves", "length_ang": 1.992, "bond_order": 1.02, "charge": -0.78}, {"atoms": "Si2–O3", "group": "OH", "length_ang": 1.71, "bond_order": 0.7, "charge": -0.94, "hydrogen_bonds_accepted": 0, "angle_from_the_leaving_atom": 115}, {"atoms": "Si2–H7", "group": "H", "length_ang": 1.504, "bond_order": 0.9, "charge": -0.21, "angle_from_the_leaving_atom": 117}, {"atoms": "Si2–H8", "group": "H", "length_ang": 1.509, "bond_order": 0.88, "charge": -0.23, "angle_from_the_leaving_atom": 115}], "highest_filled_eV": -8.628, "lowest_empty_eV": 1.025}, "etchant_with_its_waters": {"molecules": "C₄H₁₂N⁺ + OH⁻ + 3 H₂O", "highest_filled_eV": -9.823}}, "mechanism": "direct: no adduct of the new group was found to lie on the path", "lowest_path_found": [{"point": "the reactants' complex", "molecules": "C₄H₁₂N⁺ + BSiH₅O²⁻ + 4 H₂O", "free_energy_at_25_C_kJ_per_mol": {"ωB97M-V": 8.4, "PBE0-D3(BJ)": 7.1, "r²SCAN-D4": 2.7, "LC-ωPBE-D3(BJ)": 11.3, "ωB97M-V in C-PCM": 4.6}, "energy_without_thermal_terms_by_ωB97M-V_kJ_per_mol": -47.9, "centre": "Si2", "centre's_charge": 0.93, "centre's_neighbours": [{"atoms": "Si2–B3", "group": "BH₃, which leaves", "length_ang": 2.006, "bond_order": 1.01, "charge": -0.81}, {"atoms": "Si2–O1", "group": "O", "length_ang": 1.652, "bond_order": 0.82, "charge": -1.02, "hydrogen_bonds_accepted": 3, "angle_from_the_leaving_atom": 117}, {"atoms": "Si2–H14", "group": "H", "length_ang": 1.523, "bond_order": 0.86, "charge": -0.25, "angle_from_the_leaving_atom": 113}, {"atoms": "Si2–H15", "group": "H", "length_ang": 1.524, "bond_order": 0.87, "charge": -0.24, "angle_from_the_leaving_atom": 112}]}, {"point": "saddle 1", "what": "Between the two ends of its descents, H37 moves from O12 to B3.", "unstable_mode_per_cm": "162i", "that_mode_mostly_changes": ["O12–H37"], "free_energy_at_25_C_kJ_per_mol": {"ωB97M-V": 142.0, "PBE0-D3(BJ)": 134.0, "r²SCAN-D4": 121.8, "LC-ωPBE-D3(BJ)": 140.5, "ωB97M-V in C-PCM": 147.2}, "energy_without_thermal_terms_by_ωB97M-V_kJ_per_mol": 92.1, "centre": "Si2", "centre's_charge": 1.01, "centre's_neighbours": [{"atoms": "Si2–B3", "group": "BH₄, which leaves", "length_ang": 2.028, "bond_order": 0.86, "charge": -0.64}, {"atoms": "Si2–O1", "group": "O", "length_ang": 1.618, "bond_order": 0.92, "charge": -1.1, "hydrogen_bonds_accepted": 2, "angle_from_the_leaving_atom": 119}, {"atoms": "Si2–H14", "group": "H", "length_ang": 1.51, "bond_order": 0.86, "charge": -0.24, "angle_from_the_leaving_atom": 110}, {"atoms": "Si2–H15", "group": "H", "length_ang": 1.513, "bond_order": 0.86, "charge": -0.22, "angle_from_the_leaving_atom": 103}], "other_changing_bonds": [{"atoms": "B3–H37", "length_ang": 1.388, "bond_order": 0.41}, {"atoms": "O12–H37", "length_ang": 1.8, "bond_order": 0.09}]}, {"point": "intermediate 1", "what": "an intermediate with the bond whole", "molecules": "C₄H₁₂N⁺ + BSiH₆O⁻ + OH⁻ + 3 H₂O", "free_energy_at_25_C_kJ_per_mol": {"ωB97M-V": 61.6, "PBE0-D3(BJ)": 68.3, "r²SCAN-D4": 54.9, "LC-ωPBE-D3(BJ)": 71.8, "ωB97M-V in C-PCM": 63.9}, "energy_without_thermal_terms_by_ωB97M-V_kJ_per_mol": 0.5, "centre": "Si2", "centre's_charge": 1.24, "centre's_neighbours": [{"atoms": "Si2–B3", "group": "BH₄, which leaves", "length_ang": 2.415, "bond_order": 0.26, "charge": -0.36}, {"atoms": "Si2–O1", "group": "O", "length_ang": 1.574, "bond_order": 1.08, "charge": -1.08, "hydrogen_bonds_accepted": 2, "angle_from_the_leaving_atom": 106}, {"atoms": "Si2–H14", "group": "H", "length_ang": 1.48, "bond_order": 0.85, "charge": -0.21, "angle_from_the_leaving_atom": 90}, {"atoms": "Si2–H15", "group": "H", "length_ang": 1.493, "bond_order": 0.86, "charge": -0.2, "angle_from_the_leaving_atom": 117}]}, {"point": "saddle 2", "what": "Between the two ends of its descents, Si2–O10 forms, Si2–B3 breaks, H13 moves from O10 to O11 and H36 moves from O11 to O12.", "unstable_mode_per_cm": "86i", "that_mode_mostly_changes": ["Si2–O10"], "free_energy_at_25_C_kJ_per_mol": {"ωB97M-V": 105.4, "PBE0-D3(BJ)": 116.0, "r²SCAN-D4": 104.8, "LC-ωPBE-D3(BJ)": 118.0, "ωB97M-V in C-PCM": 117.4}, "energy_without_thermal_terms_by_ωB97M-V_kJ_per_mol": 59.2, "centre": "Si2", "centre's_charge": 1.25, "centre's_neighbours": [{"atoms": "Si2–B3", "group": "BH₄, which leaves", "length_ang": 2.667, "bond_order": 0.17, "charge": -0.37}, {"atoms": "Si2–O1", "group": "O", "length_ang": 1.575, "bond_order": 1.1, "charge": -1.13, "hydrogen_bonds_accepted": 1, "angle_from_the_leaving_atom": 118}, {"atoms": "Si2–O10", "group": "OH₂", "length_ang": 2.524, "bond_order": 0.15, "charge": -0.78, "hydrogen_bonds_accepted": 0, "angle_from_the_leaving_atom": 152}, {"atoms": "Si2–H14", "group": "H", "length_ang": 1.476, "bond_order": 0.85, "charge": -0.21, "angle_from_the_leaving_atom": 85}, {"atoms": "Si2–H15", "group": "H", "length_ang": 1.477, "bond_order": 0.85, "charge": -0.21, "angle_from_the_leaving_atom": 85}], "other_changing_bonds": [{"atoms": "O11–H36", "length_ang": 1.04, "bond_order": 0.64}, {"atoms": "O12–H36", "length_ang": 1.519, "bond_order": 0.23}], "other_imaginary_modes_counted_as_real_per_cm": ["90i"]}, {"point": "the products' complex", "molecules": "C₄H₁₂N⁺ + SiH₃O₂⁻ + BH₄⁻ + 3 H₂O", "free_energy_at_25_C_kJ_per_mol": {"ωB97M-V": -110.6, "PBE0-D3(BJ)": -95.5, "r²SCAN-D4": -108.7, "LC-ωPBE-D3(BJ)": -97.7, "ωB97M-V in C-PCM": -116.3}, "energy_without_thermal_terms_by_ωB97M-V_kJ_per_mol": -161.6, "centre": "Si2", "centre's_charge": 1.35, "centre's_neighbours": [{"atoms": "Si2–B3", "group": "BH₄, which leaves", "length_ang": 4.459, "bond_order": 0, "charge": -0.59}, {"atoms": "Si2–O1", "group": "OH", "length_ang": 1.668, "bond_order": 0.73, "charge": -0.93, "hydrogen_bonds_accepted": 0}, {"atoms": "Si2–O4", "group": "O", "length_ang": 1.602, "bond_order": 0.92, "charge": -1.05, "hydrogen_bonds_accepted": 3}, {"atoms": "Si2–H14", "group": "H", "length_ang": 1.496, "bond_order": 0.83, "charge": -0.25}, {"atoms": "Si2–H15", "group": "H", "length_ang": 1.492, "bond_order": 0.85, "charge": -0.23}]}], "barrier": {"at_25_C_kJ_per_mol": {"ωB97M-V": 142.0, "PBE0-D3(BJ)": 134.0, "r²SCAN-D4": 121.8, "LC-ωPBE-D3(BJ)": 140.5, "ωB97M-V in C-PCM": 147.2}, "range_over_the_methods_kJ_per_mol": 25.4, "that_range_as_percent_of_ωB97M-V's_barrier": 18, "by_ωB97M-V_it_runs": "from the separate reactants to saddle 1", "its_parts_by_ωB97M-V_kJ_per_mol": {"energy_in_a_vacuum": 47.5, "the_continuum": 44.6, "zero_point_energy": 0.6, "thermal_enthalpy": -1.5, "minus_T_times_entropy": 50.8}, "the_same_rise_by_the_structures'_B3LYP-D4_kJ_per_mol": 133.6}, "rates": [{"celsius": 25, "barrier_by_ωB97M-V_kJ_per_mol": 142.0, "log10_of_the_rate_per_second_with_1_mol_per_L_of_etchant_with_its_parts_together": {"ωB97M-V": -12.1, "PBE0-D3(BJ)": -10.7, "r²SCAN-D4": -8.6, "LC-ωPBE-D3(BJ)": -11.8, "ωB97M-V in C-PCM": -13.0}}, {"celsius": 80, "barrier_by_ωB97M-V_kJ_per_mol": 151.7, "log10_of_the_rate_per_second_with_1_mol_per_L_of_etchant_with_its_parts_together": {"ωB97M-V": -9.6, "PBE0-D3(BJ)": -8.4, "r²SCAN-D4": -6.6, "LC-ωPBE-D3(BJ)": -9.4, "ωB97M-V in C-PCM": -10.3}}], "net_reaction": {"about": "That bond's reaction with the neutral reagent, between separate molecules in the continuum with no explicit water, each at 1 mol/L but for water, which is pure. Against eight measured equilibria, ωB97M-V's net reactions are 28 kJ/mol (109%) too favourable for the four in which HF replaces a borate's OH, and 6 (47%) off on average for the rest.", "smiles": "O + [BH3-][SiH2]O >> O[SiH2]O + [BH4-]", "free_energy_at_25_C_kJ_per_mol": {"ωB97M-V": -101.6, "PBE0-D3(BJ)": -87.7, "r²SCAN-D4": -99.8, "LC-ωPBE-D3(BJ)": -93.5, "CCSD(T)": -99.8, "ωB97M-V in C-PCM": -100.9}, "energy_without_thermal_terms_by_ωB97M-V_kJ_per_mol": -90.1}, "other_saddles_or_held_points": {"about": "These are the structures' own B3LYP-D4 energies, with no thermal terms, above the reactants' complex. None is on the paths above.", "list": [{"between": ["the products' complex", "an adduct"], "is_a_saddle": true, "energy_kJ_per_mol": 58.3, "changing_bonds_ang": ["Si–B 2.51"]}, {"between": ["the reactants' complex", "an adduct"], "is_a_saddle": true, "energy_kJ_per_mol": 161.6, "changing_bonds_ang": ["Si–O 2.71", "B–H 1.42", "O–H 1.51"]}]}, "starts_in_the_search": 8139, "series": ["SiH₂(OH) bound to a dopant, in which what changes is the group that leaves", "SiH₂(OH)–BH₃⁻ with each etchant"], "structures_ang": {"the separate cluster": ["B 1.036 -0.661 -0.185", "Si -0.645 0.398 -0.329", "O -1.423 0.702 1.164", "H 1.518 -0.784 -1.320", "H 0.787 -1.776 0.290", "H 1.832 -0.053 0.545", "H -1.763 -0.203 -1.136", "H -0.500 1.759 -0.964", "H -0.841 0.617 1.934"], "the reactants' complex": ["O 1.263 1.807 -0.424", "Si 1.251 1.115 -1.923", "B 2.414 -0.499 -2.181", "O -0.878 2.488 0.840", "C -1.117 -2.325 -1.047", "N -1.672 -1.698 0.196", "C -0.555 -1.103 0.999", "C -2.642 -0.619 -0.181", "C -2.375 -2.740 1.011", "O 2.482 0.624 1.517", "O 0.457 1.648 3.166", "O 2.346 4.160 -0.097", "H -0.054 2.230 0.291", "H -0.208 0.845 -2.272", "H 1.561 2.217 -2.929", "H 3.609 -0.181 -2.057", "H 2.227 -0.953 -3.324", "H 2.134 -1.371 -1.344", "H -0.942 3.451 0.760", "H -1.947 -2.753 -1.621", "H -0.606 -1.549 -1.628", "H -0.408 -3.108 -0.754", "H -0.978 -0.655 1.906", "H 0.152 -1.899 1.258", "H -0.060 -0.335 0.397", "H -3.453 -1.069 -0.765", "H -3.036 -0.169 0.738", "H -2.111 0.132 -0.776", "H -3.188 -3.164 0.409", "H -1.651 -3.520 1.277", "H -2.775 -2.265 1.914", "H 2.392 -0.330 1.377", "H 2.019 1.053 0.710", "H 1.212 1.233 2.689", "H -0.097 1.995 2.430", "H 1.951 3.239 -0.250", "H 3.285 4.067 -0.314"], "saddle 1": ["O -2.286 0.310 0.759", "Si -2.883 -0.616 -0.426", "B -1.598 -1.581 -1.664", "O -2.142 -0.452 3.223", "C 1.475 0.292 -0.287", "N 1.745 -0.032 1.152", "C 3.220 -0.179 1.366", "C 1.057 -1.316 1.509", "C 1.222 1.072 2.020", "O 1.188 0.792 -3.735", "O -1.468 2.622 -0.319", "O -1.068 1.397 -2.635", "H -1.256 -0.824 3.335", "H -3.900 0.147 -1.240", "H -3.701 -1.748 0.155", "H -2.255 -2.224 -2.464", "H -0.747 -1.029 -2.464", "H -0.793 -2.196 -0.994", "H -2.186 -0.174 2.242", "H 0.395 0.394 -0.422", "H 1.862 -0.526 -0.906", "H 1.982 1.232 -0.534", "H 3.585 -0.991 0.726", "H 3.397 -0.415 2.422", "H 3.707 0.767 1.098", "H 1.455 -2.113 0.871", "H -0.017 -1.191 1.338", "H 1.256 -1.534 2.565", "H 0.144 1.166 1.851", "H 1.734 2.002 1.746", "H 1.425 0.817 3.067", "H 1.284 -0.157 -3.573", "H 0.280 1.033 -3.322", "H -1.313 2.236 -1.235", "H -1.777 1.811 0.176", "H -1.780 1.526 -3.278", "H -1.243 -0.321 -2.126"], "intermediate 1": ["O -0.990 -1.880 2.131", "Si -1.989 -2.362 1.015", "B -3.692 -0.658 0.839", "O 1.726 -1.894 1.650", "C 1.033 1.843 -2.460", "N 0.327 0.726 -1.755", "C 0.131 1.088 -0.313", "C -1.008 0.492 -2.396", "C 1.151 -0.523 -1.845", "O 3.870 1.300 0.493", "O -0.277 0.597 3.059", "O 2.346 0.572 2.466", "H 3.264 1.036 1.274", "H -1.646 -2.151 -0.409", "H -2.450 -3.774 1.162", "H -4.338 -0.275 1.799", "H -4.295 -0.781 -0.212", "H -2.629 -0.079 0.722", "H 0.750 -1.925 1.800", "H 2.006 1.998 -1.980", "H 0.418 2.748 -2.379", "H 1.165 1.564 -3.512", "H -0.368 0.255 0.190", "H -0.488 1.990 -0.261", "H 1.112 1.267 0.137", "H -1.594 1.416 -2.323", "H -0.847 0.222 -3.446", "H -1.511 -0.321 -1.862", "H 2.117 -0.337 -1.361", "H 0.617 -1.329 -1.329", "H 1.292 -0.771 -2.903", "H 1.993 -0.979 1.969", "H 3.345 1.923 -0.031", "H -3.534 -1.891 1.226", "H -0.581 -0.276 2.706", "H 0.705 0.615 2.858", "H 2.869 0.555 3.281"], "saddle 2": ["O 3.500 -0.739 -1.399", "Si 1.964 -0.594 -1.080", "B 0.219 -1.224 -2.996", "O -3.144 -0.706 -2.714", "C -1.884 1.115 0.299", "N -2.066 0.091 1.378", "C -0.909 0.154 2.328", "C -2.134 -1.276 0.765", "C -3.338 0.369 2.119", "O 2.518 0.203 1.249", "O 5.095 0.291 0.533", "O 5.838 2.667 -0.058", "H 3.502 0.329 1.135", "H 1.264 -1.620 -0.282", "H 1.311 0.730 -1.100", "H 0.119 -2.410 -3.279", "H 0.156 -0.463 -3.952", "H -0.507 -0.892 -2.069", "H -2.183 -0.781 -2.564", "H -0.952 0.897 -0.235", "H -2.737 1.056 -0.386", "H -1.834 2.106 0.767", "H 0.012 -0.050 1.771", "H -0.874 1.159 2.766", "H -1.058 -0.599 3.110", "H -1.199 -1.463 0.226", "H -2.267 -2.010 1.569", "H -2.984 -1.306 0.074", "H -3.273 1.371 2.559", "H -3.455 -0.387 2.905", "H -4.173 0.315 1.411", "H -3.239 -0.763 -3.677", "H 2.162 1.092 1.398", "H 1.443 -1.116 -2.617", "H 5.092 3.278 0.032", "H 5.374 1.261 0.279", "H 4.640 -0.085 -0.265"], "the products' complex": ["O 1.327 -1.207 -2.881", "Si 0.412 -2.267 -1.976", "B 2.053 1.877 -1.846", "O 0.818 -2.323 -0.428", "C -2.638 1.448 1.893", "N -1.457 1.505 0.973", "C -1.679 0.581 -0.186", "C -0.224 1.087 1.717", "C -1.283 2.905 0.466", "O -0.978 -2.639 1.493", "O 2.733 -0.639 0.410", "O 2.273 -4.361 0.454", "H 1.352 -0.271 -2.586", "H -1.025 -1.886 -2.142", "H 0.628 -3.563 -2.684", "H 2.962 1.368 -2.514", "H 1.880 3.056 -2.184", "H 0.993 1.257 -2.018", "H 2.345 1.840 -0.641", "H -3.530 1.756 1.335", "H -2.460 2.128 2.734", "H -2.750 0.418 2.252", "H -0.808 0.644 -0.848", "H -2.585 0.898 -0.714", "H -1.795 -0.438 0.199", "H -0.078 1.773 2.559", "H 0.628 1.136 1.030", "H -0.365 0.062 2.075", "H -0.418 2.927 -0.206", "H -1.119 3.568 1.324", "H -2.193 3.195 -0.072", "H -0.775 -3.508 1.868", "H -0.307 -2.518 0.757", "H 2.575 0.203 -0.056", "H 2.009 -1.244 0.089", "H 1.715 -3.608 0.098", "H 1.764 -5.160 0.258"]}, "run_times": ["search by a learned potential (OrbMol-v2) plus a model of solvation (37 atoms): 800 s on 32 vCPUs (AMD EPYC).", "convergence of saddles, with the descents to their ends, by B3LYP-D4 in C-PCM water, in PySCF, 5 runs (37 atoms): 1,477 to 1,874 s each on 8 vCPUs (AMD EPYC, Intel Xeon).", "relaxation of the lowest candidates by B3LYP-D4 in C-PCM water, in PySCF, 4 runs (28 to 37 atoms): 397 to 850 s each on 8 vCPUs (AMD EPYC, Intel Xeon).", "vibrations by B3LYP-D4 in C-PCM water, in PySCF, 5 runs (37 atoms): 930 to 1,025 s each on 32 vCPUs (AMD EPYC, Intel Xeon).", "def2-TZVPD single points in PySCF, in four functionals in SMD water, and in ωB97M-V also in C-PCM and a vacuum, 6 runs (37 atoms): 849 to 1,049 s each on 8 vCPUs (AMD EPYC).", "search by a learned potential (OrbMol-v2) plus a model of solvation, 4 runs (3 to 9 atoms): 10 to 135 s each on 4 vCPUs (AMD EPYC, Intel Xeon).", "relaxation of the lowest candidates by B3LYP-D4 in C-PCM water, in PySCF, 4 runs (3 to 9 atoms): 14 to 40 s each on 4 vCPUs (AMD EPYC).", "vibrations by B3LYP-D4 in C-PCM water, in PySCF, 4 runs (3 to 9 atoms): 7 to 77 s each on 4 vCPUs (AMD EPYC).", "search by a learned potential (OrbMol-v2) plus a model of solvation (28 atoms): 2,044 s on 16 vCPUs (AMD EPYC).", "vibrations by B3LYP-D4 in C-PCM water, in PySCF (28 atoms): 659 s on 16 vCPUs (AMD EPYC).", "def2-TZVPD single points in PySCF, in four functionals in SMD water, and in ωB97M-V also in C-PCM and a vacuum, 5 runs (3 to 28 atoms): 18 to 758 s each on 4 vCPUs (AMD EPYC, Intel Xeon)."]}